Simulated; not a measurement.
{"formula": "La4NTeSe2", "space_group": "Cmcm", "property": "band gap", "method": {"name": "HSE06, without phonons or spin–orbit coupling", "program": "dft", "known_error": "In our tests HSE06 closed several narrow gaps, of up to 0.3 eV, and an optical one of 0.75 eV. A zero can also be false where the real crystal has a lower symmetry."}, "notes": ["The calculation keeps the crystal's symmetry, so it could miss a gap that needs orbitals or charges to order, or atoms to pair."], "structure": {"cell": {"a": 4.187, "b": 14.229, "c": 15.279}, "sites": [["La", "4a", 0, 0, 0], ["La", "4c", 0, 0.4102, 0.25], ["La", "8f", 0, 0.2746, 0.6278], ["N", "4c", 0, 0.8215, 0.25], ["Te", "4c", 0, 0.0935, 0.25], ["Se", "8f", 0, 0.3613, 0.0574]], "relaxed_in": "r²SCAN+rVV10", "starting_structure": "a calculated one from the Alexandria database"}, "values": {"band_gap_eV": 0.0, "band_gap_with_spin_orbit_eV": null}, "ground_state": {"method": "r²SCAN+rVV10", "program": "dft", "energy_above_hull_meV_per_atom": 72, "band_gap_eV": 0.0, "band_gap_with_spin_orbit_eV": 0.0, "magnetic_order": "none"}, "notes_on_the_results": {"notes": ["HSE06 with spin–orbit coupling wasn't run, since so plain a metal would have no gap with it either."]}, "run_times": {"this_property": ["HSE06 single point with band energies (16 atoms, 40 k-points, bands at 11 k-points): 36 s on 32 vCPUs (Intel Xeon)."]}}